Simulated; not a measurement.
{"formula": "Lu6Ge4O17", "space_group": "P2/c", "property": "elastic stiffness", "method": {"name": "r²SCAN, from the stresses under strains of about 1% with the atoms relaxed, at 0 K", "program": "dft", "known_error": "In our tests of r²SCAN on semiconductors and insulators without moments, the bulk modulus was typically 6% from the measured one (167 crystals), and the shear modulus 4%, mostly too high (57)."}, "notes": ["The constants are the independent ones, in Voigt's notation, with x along a and y in the plane of a and b.", "The first three moduli are a polycrystal's, as Hill's means of Reuss's and Voigt's bounds, and they give the sound speeds and the Debye temperature. The hydrostatic bulk modulus is a single crystal's, in the limit of zero pressure. The minimum conductivity is Cahill's estimate of what vibrations alone would carry in the same solid fully disordered, at high temperature, and isn't the crystal's.", "An elastically stable crystal can still have unstable vibrations.", "The remaining notes are on the crystal's structure and ground state.", "The gap in r²SCAN is typically 20 to 30% too narrow, by our tests."], "structure": {"cell": {"a": 10.89, "b": 6.868, "c": 10.528, "beta": 111.58}, "sites": [["Lu", "4g", 0.073, 0.1617, 0.4266], ["Lu", "4g", 0.3304, 0.4053, 0.6946], ["Lu", "4g", 0.4515, 0.2533, 0.0256], ["Ge", "4g", 0.117, 0.3613, 0.8967], ["Ge", "4g", 0.2764, 0.0761, 0.229], ["O", "2e", 0, 0.5296, 0.25], ["O", "4g", 0.0549, 0.1558, 0.9488], ["O", "4g", 0.1286, 0.1426, 0.2482], ["O", "4g", 0.1461, 0.4477, 0.5128], ["O", "4g", 0.2573, 0.1122, 0.6119], ["O", "4g", 0.2597, 0.3239, 0.8623], ["O", "4g", 0.344, 0.2764, 0.1722], ["O", "4g", 0.4005, 0.0222, 0.3872], ["O", "4g", 0.4855, 0.4229, 0.6126]], "relaxed_in": "r²SCAN", "starting_structure": "a measured one from the Crystallography Open Database"}, "values": {"bulk_modulus_GPa": 123, "shear_modulus_GPa": 51.0, "young_modulus_GPa": 134, "poisson_ratio": 0.32, "elastically_stable": true, "elastic_constants_GPa": {"C11": 196, "C12": 92.7, "C13": 110, "C22": 234, "C23": 61.7, "C33": 161, "C44": 34.7, "C55": 82.2, "C66": 50.7, "C15": -7.7, "C25": -5.4, "C35": 5.8, "C46": 8.7}, "density_g_per_cm3": 7.31, "hydrostatic_bulk_modulus_GPa": 121, "bulk_modulus_bounds_GPa": [121, 124], "shear_modulus_bounds_GPa": [46.6, 55.3], "universal_anisotropy_index": 0.96, "bulk_over_shear_modulus": 2.41, "young_moduli_along_x_y_z_GPa": [107, 189, 97.8], "linear_compressibilities_along_x_y_z_per_TPa": [1.57, 2.56, 4.15], "longitudinal_sound_speed_km_per_s": 5.1, "transverse_sound_speed_km_per_s": 2.64, "mean_sound_speed_km_per_s": 2.95, "debye_temperature_K": 369, "minimum_lattice_thermal_conductivity_W_per_m_K": 1.0}, "ground_state": {"method": "r²SCAN", "program": "dft", "energy_above_hull_meV_per_atom": 14, "magnetic_order": "none"}, "run_times": {"this_property": ["r²SCAN relaxation in a fixed cell for the elastic constants, 9 runs (54 atoms, 32 k-points): from 69 s to 1.9 min (both of those: 5 steps) on 16 vCPUs (AMD EPYC), summing to 13 min."]}}